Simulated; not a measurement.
{"series": "Guests making the same hops into vacancies of amorphous Ru₈₀P₂₀: hop 3, between sites of Ru", "what_changes": "the guest", "about": "These values are gathered from the members' own records, and the series may have further members that aren't given here. A pair of members is compared in the methods that have both. The methods disagree on it if two put it in opposite orders, each by more than any stated margin, and it's otherwise too close to tell if one is within that margin. Signs are counted likewise. A percentage is null where the mean size is within the margin. Agreement between methods doesn't show that they're right.", "quantities": [{"quantity": "the energy of putting the guest on that site, against both elements, in eV", "methods_and_checks": ["Plane-wave PAW DFT, on paths that a learned potential proposed, in cells of 100 to 120 atoms that learned potentials quenched. The other methods are single points on them, and PBEsol's and RPBE's are scaled to their own volumes. This missed its check. In 16 cases in Pd–Cu–Si and Fe–Ni–B glasses, changes between guests in the main method's mean activation over the host's own atom were set against those in measured activation energies of diffusion (as tabulated by Faupel et al., Rev. Mod. Phys., 2003). They were off by a mean of 0.92 eV, or 105% of their measured size, and 20 of the 45 over 0.3 eV had the right sign. No barrier, binding, substitution energy or vacancy's energy was checked by itself. Sites differ, and one guest's barriers in one host scatter by a median 60% of their mean."], "members": [{"member": "Li", "r²SCAN": -0.5, "PBEsol": -0.3, "RPBE": -0.43}, {"member": "Be", "r²SCAN": -0.17, "PBEsol": -0.15, "RPBE": -0.17}, {"member": "B", "r²SCAN": 0.32, "PBEsol": 0.31, "RPBE": 0.33}, {"member": "Na", "r²SCAN": 0.81, "PBEsol": 1.18, "RPBE": 1.05}, {"member": "Mg", "r²SCAN": -0.7, "PBEsol": -0.55, "RPBE": -0.62}, {"member": "Al", "r²SCAN": -1.03, "PBEsol": -0.97, "RPBE": -0.98}, {"member": "Si", "r²SCAN": -0.68, "RPBE": -0.64}, {"member": "P", "r²SCAN": -0.49, "PBEsol": -0.68, "RPBE": -0.38}, {"member": "K", "r²SCAN": 3.23, "PBEsol": 3.43, "RPBE": 3.53}, {"member": "Ti", "r²SCAN": -2.02, "PBEsol": -1.94, "RPBE": -1.84}, {"member": "V", "r²SCAN": -1.08, "PBEsol": -1.03, "RPBE": -0.98}, {"member": "Cr"}, {"member": "Mn"}, {"member": "Fe"}, {"member": "Co"}, {"member": "Ni"}, {"member": "Cu", "r²SCAN": 0.25, "PBEsol": 0.3, "RPBE": 0.25}, {"member": "Zn", "r²SCAN": -0.17, "PBEsol": -0.07, "RPBE": -0.11}, {"member": "Ga", "r²SCAN": -0.37, "PBEsol": -0.37, "RPBE": -0.3}, {"member": "Ge", "r²SCAN": 0.0, "PBEsol": -0.17, "RPBE": -0.02}, {"member": "Y", "r²SCAN": -1.36, "PBEsol": -1.26, "RPBE": -1.22}, {"member": "Zr", "r²SCAN": -2.05, "PBEsol": -1.97, "RPBE": -1.9}, {"member": "Nb", "r²SCAN": -1.4, "PBEsol": -1.37, "RPBE": -1.3}, {"member": "Mo", "r²SCAN": -0.46, "PBEsol": -0.53, "RPBE": -0.45}, {"member": "Rh", "r²SCAN": -0.27, "PBEsol": -0.24, "RPBE": -0.25}, {"member": "Pd", "r²SCAN": -0.06, "PBEsol": -0.1, "RPBE": -0.07}, {"member": "Ag", "r²SCAN": 0.86, "RPBE": 0.87}, {"member": "In", "r²SCAN": 0.09, "PBEsol": 0.22, "RPBE": 0.31}, {"member": "Sn", "r²SCAN": 0.19, "PBEsol": 0.2, "RPBE": 0.26}, {"member": "Sb", "r²SCAN": 0.63, "PBEsol": 0.49, "RPBE": 0.61}, {"member": "Hf", "r²SCAN": -2.07, "PBEsol": -1.97, "RPBE": -1.88}, {"member": "Ta", "r²SCAN": -1.42, "PBEsol": -1.39, "RPBE": -1.32}, {"member": "W", "r²SCAN": -0.24, "PBEsol": -0.36, "RPBE": -0.27}, {"member": "Re", "r²SCAN": 0.02, "PBEsol": -0.04, "RPBE": 0.03}, {"member": "Pt", "PBEsol": -0.17, "RPBE": -0.17}, {"member": "Au", "r²SCAN": 0.7, "PBEsol": 0.64, "RPBE": 0.67}, {"member": "Bi", "r²SCAN": 1.66, "PBEsol": 1.5, "RPBE": 1.59}]}, {"quantity": "the guest's binding to the vacancy, positive where they attract, in eV", "methods_and_checks": ["Plane-wave PAW DFT, on paths that a learned potential proposed, in cells of 100 to 120 atoms that learned potentials quenched. The other methods are single points on them, and PBEsol's and RPBE's are scaled to their own volumes. This missed its check. In 16 cases in Pd–Cu–Si and Fe–Ni–B glasses, changes between guests in the main method's mean activation over the host's own atom were set against those in measured activation energies of diffusion (as tabulated by Faupel et al., Rev. Mod. Phys., 2003). They were off by a mean of 0.92 eV, or 105% of their measured size, and 20 of the 45 over 0.3 eV had the right sign. No barrier, binding, substitution energy or vacancy's energy was checked by itself. Sites differ, and one guest's barriers in one host scatter by a median 60% of their mean."], "members": [{"member": "Li", "r²SCAN": 0.07, "PBEsol": 0.09, "RPBE": 0.09}, {"member": "Be", "note": "Its record lists a doubt.", "r²SCAN": 0.06, "PBEsol": 0.05, "RPBE": 0.06}, {"member": "B", "note": "Its record lists a doubt.", "r²SCAN": 0.12, "PBEsol": 0.07, "RPBE": 0.1}, {"member": "Na", "r²SCAN": 0.33, "PBEsol": 0.39, "RPBE": 0.36}, {"member": "Mg", "note": "Its record lists a doubt.", "r²SCAN": 0.13, "PBEsol": 0.15, "RPBE": 0.14}, {"member": "Al", "r²SCAN": 0.09, "PBEsol": 0.14, "RPBE": 0.1}, {"member": "Si", "r²SCAN": 0.11, "PBEsol": 0.22, "RPBE": 0.14}, {"member": "P", "note": "Its record lists a doubt.", "r²SCAN": 0.3, "RPBE": 0.27}, {"member": "K", "r²SCAN": 1.11, "PBEsol": 1.17, "RPBE": 1.1}, {"member": "Ti", "r²SCAN": 0.01, "PBEsol": 0.05, "RPBE": 0.02}, {"member": "V", "r²SCAN": -0.17, "PBEsol": -0.13, "RPBE": -0.15}, {"member": "Cr"}, {"member": "Mn"}, {"member": "Fe"}, {"member": "Co"}, {"member": "Ni"}, {"member": "Cu", "r²SCAN": 0.13, "PBEsol": 0.16, "RPBE": 0.14}, {"member": "Zn", "r²SCAN": 0.12, "PBEsol": 0.17, "RPBE": 0.13}, {"member": "Ga", "r²SCAN": 0.21, "PBEsol": 0.21, "RPBE": 0.21}, {"member": "Ge", "r²SCAN": 0.27, "PBEsol": 0.24, "RPBE": 0.25}, {"member": "Y", "r²SCAN": 0.5, "PBEsol": 0.56, "RPBE": 0.47}, {"member": "Zr", "note": "Its record lists a doubt.", "r²SCAN": 0.23, "PBEsol": 0.23, "RPBE": 0.19}, {"member": "Nb", "r²SCAN": -0.03, "PBEsol": -0.03, "RPBE": -0.03}, {"member": "Mo", "r²SCAN": -0.19, "PBEsol": -0.15}, {"member": "Rh", "r²SCAN": 0.14, "PBEsol": 0.14, "RPBE": 0.13}, {"member": "Pd", "r²SCAN": 0.23, "PBEsol": 0.24, "RPBE": 0.22}, {"member": "Ag", "r²SCAN": 0.29, "PBEsol": 0.28, "RPBE": 0.29}, {"member": "In", "note": "Its record lists a doubt.", "r²SCAN": 0.33, "PBEsol": 0.33, "RPBE": 0.34}, {"member": "Sn", "note": "Its record lists a doubt.", "r²SCAN": 0.49, "PBEsol": 0.49, "RPBE": 0.47}, {"member": "Sb", "r²SCAN": 0.65, "PBEsol": 0.62, "RPBE": 0.6}, {"member": "Hf", "PBEsol": 0.2, "RPBE": 0.17}, {"member": "Ta", "r²SCAN": -0.04, "PBEsol": -0.03, "RPBE": -0.03}, {"member": "W", "r²SCAN": -0.14, "PBEsol": -0.17, "RPBE": -0.09}, {"member": "Re", "r²SCAN": -0.23, "PBEsol": -0.24, "RPBE": -0.21}, {"member": "Pt", "r²SCAN": 0.28, "PBEsol": 0.27, "RPBE": 0.26}, {"member": "Au", "r²SCAN": 0.36, "PBEsol": 0.33, "RPBE": 0.34}, {"member": "Bi", "note": "Its record lists a doubt.", "r²SCAN": 0.97, "PBEsol": 0.97, "RPBE": 0.95}]}, {"quantity": "the hop's barrier, in eV", "methods_and_checks": ["Plane-wave PAW DFT, on paths that a learned potential proposed, in cells of 100 to 120 atoms that learned potentials quenched. The other methods are single points on them, and PBEsol's and RPBE's are scaled to their own volumes. This missed its check. In 16 cases in Pd–Cu–Si and Fe–Ni–B glasses, changes between guests in the main method's mean activation over the host's own atom were set against those in measured activation energies of diffusion (as tabulated by Faupel et al., Rev. Mod. Phys., 2003). They were off by a mean of 0.92 eV, or 105% of their measured size, and 20 of the 45 over 0.3 eV had the right sign. No barrier, binding, substitution energy or vacancy's energy was checked by itself. Sites differ, and one guest's barriers in one host scatter by a median 60% of their mean."], "members": [{"member": "Li", "r²SCAN": 0.34, "PBEsol": 0.21, "RPBE": 0.31}, {"member": "Be", "note": "Its record lists a doubt.", "r²SCAN": 0.14, "PBEsol": 0.1, "RPBE": 0.11}, {"member": "B", "note": "Its record lists a doubt.", "r²SCAN": 0.6, "PBEsol": 0.66, "RPBE": 0.56}, {"member": "Na", "note": "From both sites the guest relaxed to within 1 Å of one place, so it makes no hop between them."}, {"member": "Mg", "note": "Its record lists a doubt.", "r²SCAN": 0.53, "PBEsol": 0.47, "RPBE": 0.5}, {"member": "Al", "r²SCAN": 0.32, "PBEsol": 0.27, "RPBE": 0.3}, {"member": "Si", "r²SCAN": 0.31, "PBEsol": 0.39, "RPBE": 0.29}, {"member": "P", "note": "Its record lists a doubt.", "r²SCAN": 0.47, "PBEsol": 0.16, "RPBE": 0.34}, {"member": "K", "note": "From both sites the guest relaxed to within 1 Å of one place, so it makes no hop between them."}, {"member": "Ti", "r²SCAN": 0.53, "PBEsol": 0.43, "RPBE": 0.51}, {"member": "V", "r²SCAN": 0.33, "PBEsol": 0.36, "RPBE": 0.33}, {"member": "Cr"}, {"member": "Mn"}, {"member": "Fe"}, {"member": "Co"}, {"member": "Ni"}, {"member": "Cu", "r²SCAN": 0.5, "PBEsol": 0.43, "RPBE": 0.48}, {"member": "Zn", "r²SCAN": 0.32, "PBEsol": 0.36, "RPBE": 0.29}, {"member": "Ga", "PBEsol": 0.17, "RPBE": 0.14}, {"member": "Ge", "r²SCAN": 0.33, "PBEsol": 0.26, "RPBE": 0.27}, {"member": "Y", "r²SCAN": 0.66, "PBEsol": 0.77, "RPBE": 0.61}, {"member": "Zr", "note": "Its record lists a doubt.", "PBEsol": 0.79, "RPBE": 0.78}, {"member": "Nb", "r²SCAN": 0.69, "PBEsol": 0.6, "RPBE": 0.66}, {"member": "Mo", "r²SCAN": 0.54, "PBEsol": 0.48, "RPBE": 0.49}, {"member": "Ru", "r²SCAN": 0.67, "PBEsol": 0.65, "RPBE": 0.62}, {"member": "Rh", "r²SCAN": 0.78, "PBEsol": 0.73, "RPBE": 0.72}, {"member": "Pd", "PBEsol": 0.79, "RPBE": 0.78}, {"member": "Ag", "r²SCAN": 0.78, "PBEsol": 0.75, "RPBE": 0.7}, {"member": "In", "note": "Its record lists a doubt.", "r²SCAN": 0.54, "PBEsol": 0.59, "RPBE": 0.52}, {"member": "Sn", "note": "Its record lists a doubt.", "r²SCAN": 0.5, "PBEsol": 0.55, "RPBE": 0.44}, {"member": "Sb", "r²SCAN": 0.49, "PBEsol": 0.55, "RPBE": 0.42}, {"member": "Hf", "r²SCAN": 0.92, "PBEsol": 0.81, "RPBE": 0.86}, {"member": "Ta", "r²SCAN": 0.8, "PBEsol": 0.69, "RPBE": 0.75}, {"member": "W", "r²SCAN": 0.64, "PBEsol": 0.65, "RPBE": 0.67}, {"member": "Re", "r²SCAN": 0.49, "PBEsol": 0.53, "RPBE": 0.49}, {"member": "Pt", "r²SCAN": 0.95, "PBEsol": 0.9, "RPBE": 0.87}, {"member": "Au", "PBEsol": 0.82, "RPBE": 0.75}, {"member": "Bi", "note": "Its record lists a doubt.", "r²SCAN": 0.76, "PBEsol": 0.89, "RPBE": 0.76}]}, {"quantity": "the energy of forming the vacancy beside the guest and making the hop, over that for the host's own atom, in eV", "methods_and_checks": ["Plane-wave PAW DFT, on paths that a learned potential proposed, in cells of 100 to 120 atoms that learned potentials quenched. The other methods are single points on them, and PBEsol's and RPBE's are scaled to their own volumes. This missed its check. In 16 cases in Pd–Cu–Si and Fe–Ni–B glasses, changes between guests in the main method's mean activation over the host's own atom were set against those in measured activation energies of diffusion (as tabulated by Faupel et al., Rev. Mod. Phys., 2003). They were off by a mean of 0.92 eV, or 105% of their measured size, and 20 of the 45 over 0.3 eV had the right sign. No barrier, binding, substitution energy or vacancy's energy was checked by itself. Sites differ, and one guest's barriers in one host scatter by a median 60% of their mean."], "members": [{"member": "Li", "r²SCAN": -0.4, "PBEsol": -0.53, "RPBE": -0.4}, {"member": "Be", "note": "Its record lists a doubt.", "r²SCAN": -0.59, "PBEsol": -0.6, "RPBE": -0.58}, {"member": "B", "note": "Its record lists a doubt.", "r²SCAN": -0.2, "PBEsol": -0.05, "RPBE": -0.17}, {"member": "Na", "note": "From both sites the guest relaxed to within 1 Å of one place, so it makes no hop between them."}, {"member": "Mg", "note": "Its record lists a doubt.", "r²SCAN": -0.27, "PBEsol": -0.32, "RPBE": -0.25}, {"member": "Al", "r²SCAN": -0.45, "PBEsol": -0.52, "RPBE": -0.41}, {"member": "Si", "r²SCAN": -0.47, "PBEsol": -0.48, "RPBE": -0.47}, {"member": "P", "note": "Its record lists a doubt.", "r²SCAN": -0.5, "PBEsol": -0.67, "RPBE": -0.55}, {"member": "K", "note": "From both sites the guest relaxed to within 1 Å of one place, so it makes no hop between them."}, {"member": "Ti", "r²SCAN": -0.15, "PBEsol": -0.27, "RPBE": -0.13}, {"member": "V", "r²SCAN": -0.16, "PBEsol": -0.16, "RPBE": -0.14}, {"member": "Cr"}, {"member": "Mn"}, {"member": "Fe"}, {"member": "Co"}, {"member": "Ni"}, {"member": "Cu", "r²SCAN": -0.3, "PBEsol": -0.38, "RPBE": -0.28}, {"member": "Zn", "r²SCAN": -0.47, "PBEsol": -0.46, "RPBE": -0.46}, {"member": "Ga", "r²SCAN": -0.69, "PBEsol": -0.69, "RPBE": -0.69}, {"member": "Ge", "r²SCAN": -0.61, "PBEsol": -0.63, "RPBE": -0.6}, {"member": "Y", "r²SCAN": -0.51, "PBEsol": -0.44, "RPBE": -0.48}, {"member": "Zr", "note": "Its record lists a doubt.", "r²SCAN": -0.05, "PBEsol": -0.09, "RPBE": -0.03}, {"member": "Nb", "r²SCAN": 0.06, "PBEsol": -0.02, "RPBE": 0.07}, {"member": "Mo", "r²SCAN": 0.07, "PBEsol": -0.02, "RPBE": 0.05}, {"member": "Rh", "r²SCAN": -0.03, "PBEsol": -0.07, "RPBE": -0.03}, {"member": "Pd", "r²SCAN": -0.05, "PBEsol": -0.09, "RPBE": -0.06}, {"member": "Ag", "RPBE": -0.21}, {"member": "In", "note": "Its record lists a doubt.", "r²SCAN": -0.46, "PBEsol": -0.39, "RPBE": -0.44}, {"member": "Sn", "note": "Its record lists a doubt.", "r²SCAN": -0.66, "PBEsol": -0.59, "RPBE": -0.65}, {"member": "Sb", "r²SCAN": -0.83, "PBEsol": -0.72, "RPBE": -0.8}, {"member": "Hf", "r²SCAN": 0.07, "PBEsol": -0.05, "RPBE": 0.07}, {"member": "Ta", "r²SCAN": 0.17, "PBEsol": 0.07, "RPBE": 0.16}, {"member": "W", "r²SCAN": 0.11, "PBEsol": 0.16, "RPBE": 0.14}, {"member": "Re", "r²SCAN": 0.05, "PBEsol": 0.12, "RPBE": 0.08}, {"member": "Pt", "r²SCAN": -0.01, "PBEsol": -0.02, "RPBE": -0.02}, {"member": "Au", "PBEsol": -0.17, "RPBE": -0.21}, {"member": "Bi", "note": "Its record lists a doubt.", "r²SCAN": -0.88, "PBEsol": -0.73, "RPBE": -0.81}]}]}